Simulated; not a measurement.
{"formula": "La2Zr2O7", "space_group": "Fd-3m", "property": "the elastic constants, and the bulk, shear and Young's moduli, in HSE06", "method": {"name": "small strains in HSE06, starting from the crystal as relaxed in HSE06", "program": "dft", "run_in": "HSE06", "as_run": ["The DFT code strained the relaxed crystal in HSE06. Its stresses are corrected for a coarse k-mesh by runs of r²SCAN."], "in_general": "The crystal is relaxed in HSE06, with D3 dispersion if its ground state is in HSE06+D3 or has layers, chains or molecules, and strained slightly along each independent direction, in its magnetic order. Each cell's atoms are relaxed on a coarse k-mesh, and r²SCAN's change of stress on a fine one corrects for that, except in magnetic, correlated or nearly gapless insulators. The moduli are Hill's means at 0 K. The DFT code relaxes the crystal and each strained cell's atoms, and gives the stresses. Our own scripts combine them and fit the constants."}, "notes": ["The DFT code strained the relaxed crystal in HSE06. Its stresses are corrected for a coarse k-mesh by runs of r²SCAN."], "values": {"bulk_modulus_in_HSE06_in_GPa": 172, "shear_modulus_in_HSE06_in_GPa": 92, "Young's_modulus_in_HSE06_in_GPa": 234}, "structure": {"origin_choice": 2, "cell": {"a": 10.783}, "sites": [["La", "16c", 0, 0, 0], ["Zr", "16d", 0.5, 0.5, 0.5], ["O", "8a", 0.125, 0.125, 0.125], ["O", "48f", 0.4185, 0.125, 0.125]], "relaxed_in": "HSE06", "starting_structure": "a measured one from the Crystallography Open Database"}, "notes_on_the_results": {"notes": ["Elastic constants in GPa (atoms relaxed under strains of about 1%): C₁₁ = 288, C₁₂ = 113, C₄₄ = 95.1.", "A polycrystal, by Hill's mean: bulk modulus 172 GPa, shear modulus 91.9 GPa, Young's modulus 234 GPa, Poisson's ratio 0.27.", "Held at HSE06's lattice and not its own, and with its atoms relaxed, r²SCAN gives a bulk modulus of 176 GPa and a shear modulus of 90.6 GPa."]}, "run_times": {"this_calculation": ["r²SCAN relaxation in a fixed cell for the elastic constants, 3 runs (22 atoms, 4×4×4 k-mesh, 3 steps): 12 to 37 s each on 4 vCPUs, summing to 76 s.", "HSE06 relaxation in a fixed cell for the elastic constants, 2 runs (22 atoms, 2×2×2 k-mesh, 3 steps): 9 to 10 s each on 16 vCPUs (AMD EPYC).", "r²SCAN single point for the elastic constants, 4 runs (22 atoms): from 5 s (2×2×2 k-mesh) to 10 s (4×4×4 k-mesh) on 4 vCPUs (AMD EPYC), summing to 30 s.", "Together these used 12 vCPU-minutes."]}}